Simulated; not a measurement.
{"formula": "FeCo2", "space_group": "Cmcm", "property": "orbital make-up of the electronic states", "method": {"name": "r²SCAN, with Löwdin's projections of the states", "program": "our DFT code", "known_error": "In our tests on 61 crystals, our DFT code and VASP agreed within 0.05 eV on a centre and 1 point on a share nine times in ten, but another choice of orbitals often changes a share by 10 to 60% of itself, and typically moves a centre by 0.1 eV, or by 0.3 for an early metal's d and 0.7 for a metal's p."}, "notes": ["Our DFT code projects the states on free atoms' orbitals, made orthogonal by Löwdin's method, and our own script averages over energy, so counts and shares are approximate.", "A shell's centre is the mean energy of the middle 80% of its filled states, over all its element's atoms, and its marks are the means around their 10% and 90% points. Its count includes its share of the bonds, so a formally empty shell has one too.", "Energies are from the Fermi level, and states are counted down to −12 eV. A shell may have gaps between its marks, so its centre is a mean and needn't be a level. Weight in a distant band can pull a mark far out, and the centre too.", "Densities of states are of both spins, and are converged to about 5%, except beside narrow peaks and in dips. Those at the Fermi level are averaged over about 0.1 eV, so beside a steep edge they take in its tail.", "The rest of the states lies in shells that aren't named, such as most elements' outer s, or in no orbital, as between the atoms. Most metals' empty p shells aren't projected on, so their neighbours' counts and shares take in part of that weight.", "The remaining notes are on the crystal's structure and ground state.", "r²SCAN puts the magnetic metals Cr, Fe and Co too low in energy beside many of their compounds, so one that has been made can seem unstable, most of all where that element is among its competing phases.", "r²SCAN can give a metal moments that are too large, or that the real one lacks, and can choose the wrong order."], "caution": "The crystal's structure or ground state is in some doubt; see the notes after the results.", "structure": {"cell": {"a": 3.989, "b": 12.029, "c": 2.811}, "sites": [["Fe", "4c", 0, 0.0854, 0.25], ["Co", "4c", 0, 0.4173, 0.25], ["Co", "4c", 0, 0.7506, 0.25]], "relaxed_in": "r²SCAN", "starting_structure": "a calculated one from the Alexandria database"}, "values": {"filled_shells": {"Fe 3d": {"electrons_per_atom": 6.7, "centre_eV": -3.21, "lower_mark_eV": -5.3, "upper_mark_eV": -1.4}, "Co 3d": {"electrons_per_atom": 7.7, "centre_eV": -3.19, "lower_mark_eV": -5.2, "upper_mark_eV": -1.5}}, "states_at_the_fermi_level_per_eV_per_atom": 0.69, "mean_states_per_eV_per_atom_in_ranges_from_the_fermi_level": {"−1.5 to 0 eV": 0.53, "−0.3 to 0 eV": 0.6, "0 to 0.3 eV": 0.76, "0 to 1.5 eV": 1.08}, "shares_at_the_fermi_level_percent": {"Co 3d": 65, "Fe 3d": 21, "the rest": 14}, "states_at_the_fermi_level_per_eV_per_atom_of_its_element": {"Fe 3d": 0.42, "Co 3d": 0.67}}, "ground_state": {"method": "r²SCAN", "program": "our DFT code", "energy_above_hull_meV_per_atom": 41, "magnetic_order": "ferromagnetic"}, "notes_on_the_results": {"notes": ["Within 1.5 eV of the Fermi level the density of states, per eV and atom and averaged over about 0.1 eV, is highest (1.44) at +0.85 eV. Within 1.5 eV of the Fermi level it is lowest (0.29) at −0.55 eV.", "The remaining notes are on the crystal's structure and ground state.", "Another structure of this formula, one from Alexandria in space group P4/mmm, lies 29 meV per atom below the crystal."]}, "run_times": {"this_property": ["Our DFT code, r²SCAN single point with density of states (6 atoms, 1,053 k-points, 6,647-point k-mesh for the density of states, spin-polarised): 36 s on 16 vCPUs (AMD EPYC)."]}}